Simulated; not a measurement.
{"formula": "LaTaPt2Sn2", "space_group": "Pmn2_1", "property": "band gap", "method": {"name": "HSE06, without phonons or spin–orbit coupling, but for the values that name the coupling", "program": "dft", "known_error": "In our tests on nine compounds of Pd, Pt or Ir without moments, none an oxide, fluoride or chloride, HSE06 missed the measured gap by 0.3 eV on average, either way."}, "notes": ["HSE06's band edges were sought on its k-mesh, at points where the ground state's bands lie at or near their edges, and where its own levels pointed to a narrower gap. So a place that symmetry doesn't fix is usually taken from those bands, and is only rough.", "The change that spin–orbit coupling makes to the gap is from HSE06 made self-consistent with it.", "Coordinates of k are in the reciprocal axes of the conventional cell."], "values": {"band_gap_eV": 0.95, "gap_type": "indirect", "valence_top_at": "near k = (0.17, 0.5, 0)", "conduction_bottom_at": "zone-boundary point k = (0.5, 0, 0)", "least_direct_gap_eV": 1.06, "least_direct_gap_at": "Γ", "band_gap_with_spin_orbit_eV": 0.9, "least_direct_gap_with_spin_orbit_eV": 1.08}, "structure": {"cell": {"a": 4.542, "b": 9.38, "c": 6.595}, "sites": [["La", "2a", 0, 0.1172, 0], ["Ta", "2a", 0, 0.6151, 0.002], ["Pt", "2a", 0, 0.3974, 0.7363], ["Pt", "2a", 0, 0.8329, 0.7783], ["Sn", "2a", 0, 0.1483, 0.5076], ["Sn", "2a", 0, 0.6197, 0.4832]], "relaxed_in": "r²SCAN", "starting_structure": "a calculated one from the Open Quantum Materials Database"}, "ground_state": {"method": "r²SCAN", "program": "dft", "energy_above_hull_meV_per_atom": 44, "band_gap_eV": 0.7, "band_gap_with_spin_orbit_eV": 0.65, "magnetic_order": "none"}, "run_times": {"this_property": ["HSE06 single point with band energies, 2 runs (12 atoms): 30 s (18 k-points, bands at 2 k-points) and 53 s (72 k-points, bands at 8 k-points) on 16 vCPUs (Intel Xeon).", "HSE06+SOC single point with band energies (12 atoms, 18 k-points, bands at 2 k-points): 85 s on 32 vCPUs (Intel Xeon).", "Together these used 67 vCPU-minutes."]}}